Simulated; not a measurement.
{"formula": "YIn(BO3)2", "space_group": "R-3", "property": "surface energy and band edges", "of": {"face": "(1 0 -1 4)", "termination": "O, with O at 0.10 Å and YInB2O2 at 0.87 Å beneath it as cut"}, "method": {"name": "r²SCAN on a slab, with HSE06 for the band edges that are marked so", "program": "dft", "known_error": "In our tests on ten faces, ionisation energies were on average 0.4 eV off in HSE06 and 0.8 in r²SCAN, and up to 1.1 and 1.7 too low (MgO), and seven faces' affinities 0.3 and 0.4 eV off on average, and up to 0.9 and 1.2; the surface energy is untested."}, "notes": ["The band edges are the crystal's own, and leave out the face's states in the gap.", "The cut breaks 5.2 In–O (2.17 Å) and 5.2 Y–O (2.28 Å) bonds per nm², for the two new faces together.", "The slab is bare and stoichiometric. A learned potential (PET-OMat) chose its cut and starting positions, from which r²SCAN relaxed it, with its middle held. A reconstruction may have been missed.", "The remaining notes are on the crystal's structure and ground state.", "The gap in r²SCAN is typically 20 to 30% too narrow, by our tests."], "structure": {"cell": {"a": 4.903, "c": 16.107}, "sites": [["Y", "3a", 0, 0, 0], ["In", "3b", 0, 0, 0.5], ["B", "6c", 0, 0, 0.245], ["O", "18f", 0.0096, 0.2855, 0.2469]], "relaxed_in": "r²SCAN", "starting_structure": "a calculated one, made by putting other elements into a structure from the Materials Project or the Crystallography Open Database and relaxing it with the learned potential PET-OMat", "slab": {"atoms": 60, "thickness_A": 17.5, "surface_cell": {"a": 4.9, "b": 7.8, "gamma": 90.0}}}, "values": {"surface_energy_J_per_m2": 0.92, "ionisation_energy_eV": 7.12, "electron_affinity_eV": 2.43, "ionisation_energy_hse06_eV": 7.94, "electron_affinity_hse06_eV": 2.11, "gap_at_face_eV": 3.9, "filled_surface_states_above_valence_top_eV": 0.48, "empty_surface_states_below_conduction_bottom_eV": 0.31, "tensile_surface_stress_averaged_over_directions_N_per_m": 1.6, "outer_atoms_move_out_from_slab_middle_A": {"O": -0.14}}, "ground_state": {"method": "r²SCAN", "program": "dft", "energy_above_hull_meV_per_atom": 15, "magnetic_order": "none"}, "run_times": {"this_property": ["The learned potential PET-OMat, first guess at the structure, which DFT may not use (10 atoms): 7 s on 4 vCPUs (Intel Xeon).", "The learned potential PET-OMat, screening and relaxations of candidate slabs, 3 runs (at most 128 atoms): from 84 s (1 face) to 9.2 min (13 faces) on 16 vCPUs (Intel Xeon), summing to 12 min.", "r²SCAN relaxation in a fixed cell, 6 runs (cell with vacuum): from 13 s (30 atoms, 12 k-points, 6 steps) to 38 s (60 atoms, 8 k-points, 8 steps) on 16 vCPUs, summing to 2.6 min.", "r²SCAN single point, 8 runs: from 6 s (20 atoms, 75 k-points) to 25 s (60 atoms, 15 k-points, cell with vacuum) on 16 vCPUs (AMD EPYC), summing to 2.2 min.", "r²SCAN single point, 4 runs: from 7 s (10 atoms, 135 k-points) to 22 s (10 atoms, 140 k-points) on 4 vCPUs, summing to 64 s.", "r²SCAN single point with band energies, 3 runs (bands at 29 k-points, cell with vacuum): from 26 s (50 atoms, 20 k-points) to 55 s (80 atoms, 15 k-points) on 16 vCPUs, summing to 2.0 min.", "r²SCAN single point with band energies, 2 runs (10 atoms, bands at 1 k-point): 5 s (4×4×4 k-mesh) and 5 s (81 k-points) on 4 vCPUs.", "HSE06 single point (10 atoms, 4×4×4 k-mesh): 8 s on 16 vCPUs (AMD EPYC).", "HSE06 single point, 3 runs (6 k-points, cell with vacuum): from 27 s (30 atoms) to 54 s (60 atoms) on 16 vCPUs (AMD EPYC), summing to 2.0 min.", "Together these used 5.7 vCPU-hours.", "These runs were for 3 cuts of its faces together."]}}